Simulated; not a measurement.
{"formula": "EuMgNiH4", "space_group": "P2_13", "property": "magnetocrystalline anisotropy and orbital moments", "method": {"name": "r²SCAN with spin–orbit coupling, by second variation with a local stand-in for r²SCAN's exchange–correlation kernel in the spins' response", "program": "dft", "known_error": "We haven't tested its orbital moments against measurements."}, "notes": ["The crystal and its order are cubic, so to second order in the coupling no direction is favoured. The fourth-order constant that is left isn't calculated.", "Orbital moments are means over a site's atoms, within atomic spheres, in second variation, and positive where parallel to the atom's spin.", "The finest k-mesh has 54 points, with 172 empty bands and a smearing of 0.05 eV.", "The remaining notes are on the crystal's structure and ground state.", "r²SCAN can make the volume of a compound of divalent Eu 5% too small.", "r²SCAN puts europium's filled 4f states too high, so the real gap may be much wider than r²SCAN's.", "r²SCAN can choose the wrong magnetic order, or give one to a crystal that really has none."], "structure": {"cell": {"a": 6.781}, "sites": [["Eu", "4a", 0.3454, 0.3454, 0.3454], ["Mg", "4a", 0.6535, 0.6535, 0.6535], ["Ni", "4a", 0.0577, 0.0577, 0.0577], ["H", "4a", 0.9224, 0.9224, 0.9224], ["H", "12b", 0.0475, 0.5751, 0.2346]], "relaxed_in": "r²SCAN", "starting_structure": "a measured one from the Crystallography Open Database"}, "values": {"anisotropy_constant_MJ_per_m3": null, "spin_magnetisation_T": 1.05, "orbital_moments_μB": {"spins along a": {"Eu": -0.056, "Ni": 0.002}}}, "ground_state": {"method": "r²SCAN", "program": "dft", "energy_above_hull_meV_per_atom": 0, "magnetic_order": "ferromagnetic"}, "notes_on_the_results": {"notes": ["Spin–orbit coupling is added to the collinear state by second variation. In r²SCAN the spin moments within atomic spheres are Eu 6.70, Ni −0.04 μB. Without spin–orbit coupling, and on a rough k-mesh, the gap is about 0.7 eV."]}, "run_times": {"this_property": ["r²SCAN single point with force-theorem magnetic anisotropy (28 atoms, 54 k-points, spin-polarised): 47 s on 16 vCPUs (AMD EPYC)."]}}